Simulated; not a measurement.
{"material": "amorphous SiO₂/largely crystalline HfO₂ with an oxide layer of 50% Al and 50% Sc", "family": "dipole layers between amorphous silica and largely crystalline hafnia", "design": {"dopant": "Sc", "codopant": "Al", "share": 50}, "added_cations_1e14_per_cm2": {"Al": 3.63, "Sc": 3.63}, "method": "Learned potentials made this structure. NEP89 quenched the two films, and PET-MAD relaxed them, and then, with every mass set to 25 u, melted the middle of the stack at 5000 K, held it at 3200 K for 4.5 ps, cooled it to 1400 K in 9 ps and then to 100 K, and relaxed it. r²SCAN at 500 eV (PAW, Γ point, dipole correction) then relaxed it for up to 12 steps, towards 0.12 eV/Å. Atoms tagged 0 stayed where the potentials put them, and those tagged 2 moved as one body. The undoped stacks' and crystalline oxides' values were calculated beforehand in the DFT code, with the same PAW files. A threshold shift is the vacuum step of a blank, which is the same stack with a layer of HfO₂, less this stack's.", "check_against_measurements": "This method missed its check: for six elements, differences between mean shifts were 0.32 V off, where 0.25 was allowed and predicting no change gives 0.44. That supports a large change's direction, and not its size. The other quantities are unchecked. Measured with Al alone, in other stacks: +40 mV for each 10¹⁴/cm² (Suarez-Segovia et al., IEEE Electron Device Letters), and +0.12 V for 0.56 nm of its oxide (Zheng et al., IEEE Transactions on Electron Devices, 2022). Measured with Sc alone, in other stacks: −0.05 V for a whole film of its oxide, with fixed charge taken out (Adachi et al., ECS Transactions 11(4), 157, 2007).", "limits": "There is no silicon channel, gate metal or fixed charge, and the layer was put at the interface by hand. The potentials have no explicit long-range electrostatics. PET-MAD's energies favour large dipoles more than r²SCAN's do, so it probably exaggerates differences between layers. The slab's free faces can set its gap. The melt's height is fixed by an assumed volume for each oxide, which the added thickness mostly repeats.", "note": "This is one small glass. Its step scatters from glass to glass by 0.6 to 1.2 V, depending on the layer, so only the mean of many is a prediction. A state's shares are as the DFT code divides it among the atoms, and another division would give other shares.", "zero_of_the_shifts": "The blank only adds HfO₂ to HfO₂, which should shift nothing, yet its vacuum step lies 0.26 ± 0.05 V from that of the stack with no layer, for an unknown cause. So the zero of these shifts is unsure by about that much, and those from the blank were mostly more negative than the measured ones. This layer's mean shift is negative from the blank and positive from the stack with no layer, so the calculation doesn't show which way it moves a threshold.", "threshold_shift_of_all_cells_V": {"mean": -0.108, "standard_error": 0.071, "cells": 127, "mean_from_the_stack_with_no_layer": 0.156}, "r2SCAN": {"vacuum_step_hafnia_less_silica_eV": -2.513, "slab_gap_eV": 3.094, "highest_filled_state_shares": {"Si": 0.04, "O": 0.94, "Hf": 0.0, "Sc": 0.02, "Al": 0.0}, "lowest_empty_state_shares": {"Si": 0.0, "O": 0.47, "Hf": 0.53, "Sc": 0.0, "Al": 0.0}, "threshold_shift_V": 0.648, "largest_force_left_eV_per_angstrom": 1.056, "dopants": {"Al": {"effective_coordination_number": 4.18, "oxygen_bond_angstrom": 1.783, "share_of_its_oxygens_on_Si": 0.62, "share_of_its_oxygens_on_Hf": 0.5}, "Sc": {"effective_coordination_number": 4.62, "oxygen_bond_angstrom": 2.059, "share_of_its_oxygens_on_Si": 0.56, "share_of_its_oxygens_on_Hf": 0.5}}, "Si_O_Si_bridges": 38, "oxygens_on_one_Si": 20, "O_O_bonds": 0}, "structure_from_the_learned_potentials": {"cell_angstrom": [10.5, 10.5, 29.0], "elements": "Si O O O O Si O Si O O O O O O O O Si O O O O Si Si O Si Si Si Si O O O O O O O O O Si O O O Si Si O O O Si O Si Si Si Si O O Si O O O O O O O Si Si O O Si Si O Si O O O O O O O Hf O O O O O O Hf Hf Hf Hf Hf Hf Hf O O Hf Hf Hf Hf Hf Hf Hf Hf Hf Hf O O O O O Hf O O O Hf O O Hf O O O O O O O O O O O O O Hf O O Hf O O O O O Hf O O O O O Sc Al O Sc O Sc O O O Sc Al O O O Al O O O O Al", "tags": "00000110011001011111111110001000100000011011111001110100100101001111111022111212111212111222212111111221221221112122111222122212221122221112211211111111111111111111", "positions_angstrom": [[9.438, 1.567, 7.513], [3.667, 6.087, 7.673], [10.252, 8.343, 5.893], [7.912, 2.169, 7.666], [0.241, 3.894, 8.794], [0.409, 8.998, 11.776], [5.849, 1.9, 13.627], [0.986, 3.529, 7.421], [6.335, 0.138, 7.428], [6.659, 3.945, 10.83], [4.592, 1.761, 11.426], [3.45, 8.221, 9.196], [4.907, 9.695, 5.536], [3.894, 10.1, 16.571], [9.073, 8.654, 8.392], [4.568, 4.077, 13.168], [2.248, 5.197, 11.631], [5.666, 9.877, 10.66], [1.056, 5.674, 10.645], [8.201, 3.136, 12.918], [3.013, 2.002, 13.367], [6.38, 8.555, 11.336], [6.266, 3.58, 16.242], [2.827, 6.309, 12.777], [10.272, 5.043, 9.864], [6.342, 1.71, 7.783], [2.511, 9.424, 8.606], [1.383, 8.343, 6.096], [10.367, 10.435, 11.217], [2.467, 2.821, 7.543], [5.47, 8.047, 7.476], [5.261, 2.635, 6.967], [5.417, 6.556, 14.656], [9.355, 0.16, 6.732], [1.267, 4.969, 6.747], [10.402, 2.577, 6.657], [9.43, 6.233, 9.133], [3.481, 10.419, 5.948], [10.253, 1.352, 8.907], [1.877, 10.474, 9.625], [5.432, 6.373, 9.457], [2.72, 5.62, 6.426], [7.357, 1.773, 12.983], [9.308, 4.427, 11.01], [5.846, 1.731, 9.289], [3.493, 8.806, 13.895], [1.575, 2.483, 12.712], [7.583, 8.795, 6.147], [6.082, 9.27, 6.612], [5.821, 0.998, 10.686], [4.508, 2.463, 12.874], [8.953, 7.698, 9.701], [2.229, 6.995, 5.662], [1.262, 2.018, 11.184], [9.071, 9.065, 6.804], [2.196, 9.582, 5.377], [0.513, 2.07, 13.89], [1.453, 8.596, 7.702], [3.56, 4.339, 5.76], [7.447, 7.89, 10.293], [3.37, 10.364, 7.588], [9.955, 7.979, 10.962], [4.518, 7.212, 8.485], [3.714, 2.834, 6.446], [8.306, 6.834, 14.953], [7.313, 5.605, 12.588], [9.195, 7.741, 15.882], [7.892, 4.291, 11.78], [8.181, 0.668, 13.838], [0.657, 0.881, 10.172], [7.212, 1.202, 11.488], [3.457, 1.497, 5.517], [0.258, 9.767, 21.596], [3.762, 1.993, 21.804], [2.436, 4.547, 18.125], [1.603, 4.095, 12.659], [8.697, 7.67, 17.449], [7.261, 0.521, 23.185], [5.599, 3.078, 20.008], [7.257, 9.767, 21.598], [3.903, 1.763, 17.94], [5.595, 8.491, 19.926], [1.958, 2.957, 19.991], [5.509, 6.928, 23.616], [6.89, 4.601, 19.488], [3.76, 0.519, 23.184], [8.1, 1.569, 17.591], [7.156, 8.833, 18.632], [1.665, 6.073, 17.041], [2.009, 8.358, 22.081], [9.01, 3.111, 22.1], [9.008, 4.485, 23.57], [2.011, 1.671, 23.62], [9.288, 6.642, 19.1], [5.51, 8.358, 22.08], [10.107, 0.118, 19.708], [2.183, 0.6, 17.307], [4.736, 8.362, 15.503], [3.758, 5.204, 14.658], [3.738, 3.425, 19.147], [4.57, 7.141, 18.842], [7.259, 5.777, 23.195], [3.759, 5.778, 23.194], [0.629, 6.065, 18.934], [9.009, 6.927, 23.616], [5.508, 9.732, 23.547], [6.156, 9.614, 15.214], [2.007, 4.485, 23.569], [5.51, 3.11, 22.101], [6.447, 0.167, 18.07], [5.674, 7.925, 17.376], [9.06, 8.486, 19.958], [0.259, 5.777, 23.194], [7.145, 3.602, 17.717], [3.757, 4.518, 21.615], [0.26, 0.521, 23.184], [9.333, 1.748, 16.116], [7.188, 8.837, 12.69], [0.304, 7.397, 15.939], [0.258, 4.519, 21.614], [5.509, 4.486, 23.569], [7.26, 4.52, 21.614], [2.798, 7.394, 18.209], [0.26, 1.996, 21.805], [9.012, 9.73, 23.548], [2.008, 6.927, 23.614], [0.231, 9.164, 13.418], [3.76, 7.241, 21.799], [0.258, 7.241, 21.797], [9.01, 8.356, 22.081], [9.0, 4.639, 19.548], [6.285, 1.917, 16.273], [2.011, 3.11, 22.1], [9.01, 1.67, 23.622], [7.259, 7.24, 21.798], [7.261, 1.995, 21.806], [9.529, 2.043, 19.169], [7.175, 4.321, 15.184], [0.442, 3.874, 18.867], [5.512, 1.67, 23.623], [2.01, 9.732, 23.549], [1.201, 2.322, 17.281], [8.796, 10.259, 18.276], [3.755, 9.766, 21.596], [1.646, 8.549, 14.746], [7.062, 5.831, 14.307], [8.899, 9.263, 15.349], [0.446, 3.291, 15.716], [5.067, 7.62, 11.746], [10.072, 0.42, 14.655], [1.964, 8.618, 11.616], [3.494, 4.729, 10.78], [4.928, 5.204, 18.944], [5.329, 5.39, 11.081], [3.421, 7.97, 12.316], [1.986, 4.639, 15.437], [2.979, 6.996, 15.648], [7.202, 6.556, 19.157], [5.15, 0.765, 17.05], [10.386, 4.633, 17.043], [4.755, 4.152, 16.145], [1.275, 10.303, 18.854], [1.231, 10.245, 15.746], [7.527, 9.548, 14.195]]}, "structure_after_r2SCAN": {"cell_angstrom": [10.5, 10.5, 29.0], "elements": "Si O O O O Si O Si O O O O O O O O Si O O O O Si Si O Si Si Si Si O O O O O O O O O Si O O O Si Si O O O Si O Si Si Si Si O O Si O O O O O O O Si Si O O Si Si O Si O O O O O O O Hf O O O O O O Hf Hf Hf Hf Hf Hf Hf O O Hf Hf Hf Hf Hf Hf Hf Hf Hf Hf O O O O O Hf O O O Hf O O Hf O O O O O O O O O O O O O Hf O O Hf O O O O O Hf O O O O O Sc Al O Sc O Sc O O O Sc Al O O O Al O O O O Al", "tags": "00000110011001011111111110001000100000011011111001110100100101001111111022111212111212111222212111111221221221112122111222122212221122221112211211111111111111111111", "positions_angstrom": [[9.438, 1.567, 7.513], [3.667, 6.087, 7.673], [10.252, 8.343, 5.893], [7.912, 2.169, 7.666], [0.241, 3.894, 8.794], [0.397, 8.925, 11.751], [5.792, 1.79, 13.571], [0.986, 3.529, 7.421], [6.335, 0.138, 7.428], [6.596, 3.832, 10.705], [4.504, 1.616, 11.39], [3.45, 8.221, 9.196], [4.907, 9.695, 5.536], [3.722, 9.711, 16.468], [9.073, 8.654, 8.392], [4.482, 3.929, 13.115], [2.203, 5.096, 11.643], [5.582, 9.771, 10.598], [0.984, 5.608, 10.724], [8.132, 3.046, 12.81], [2.951, 1.844, 13.367], [6.281, 8.469, 11.325], [6.242, 3.301, 16.14], [2.78, 6.194, 12.784], [10.238, 5.021, 9.855], [6.342, 1.71, 7.783], [2.511, 9.424, 8.606], [1.383, 8.343, 6.096], [10.365, 10.38, 11.22], [2.467, 2.821, 7.543], [5.47, 8.047, 7.476], [5.261, 2.635, 6.967], [5.385, 6.337, 14.559], [9.355, 0.16, 6.732], [1.267, 4.969, 6.747], [10.402, 2.577, 6.657], [9.43, 6.233, 9.133], [3.481, 10.419, 5.948], [10.253, 1.352, 8.907], [1.875, 10.466, 9.635], [5.444, 6.354, 9.436], [2.72, 5.62, 6.426], [7.293, 1.69, 12.906], [9.239, 4.362, 10.942], [5.794, 1.679, 9.273], [3.428, 8.635, 13.838], [1.518, 2.387, 12.747], [7.583, 8.795, 6.147], [6.082, 9.27, 6.612], [5.746, 0.887, 10.631], [4.431, 2.32, 12.83], [8.922, 7.686, 9.691], [2.229, 6.995, 5.662], [1.2, 1.984, 11.208], [9.071, 9.065, 6.804], [2.196, 9.582, 5.377], [0.438, 1.99, 13.918], [1.453, 8.596, 7.702], [3.56, 4.339, 5.76], [7.433, 7.861, 10.341], [3.37, 10.364, 7.588], [9.901, 7.936, 10.971], [4.518, 7.212, 8.485], [3.714, 2.834, 6.446], [8.394, 6.569, 14.716], [7.18, 5.465, 12.482], [9.118, 7.589, 15.68], [7.814, 4.186, 11.662], [8.109, 0.616, 13.8], [0.636, 0.848, 10.172], [7.142, 1.078, 11.433], [3.457, 1.497, 5.517], [0.212, 8.957, 21.344], [3.716, 1.183, 21.553], [2.338, 4.253, 18.17], [1.617, 3.997, 12.72], [8.443, 7.532, 17.159], [7.215, -0.289, 22.933], [5.576, 2.48, 19.758], [7.211, 8.956, 21.346], [3.954, 1.45, 17.62], [5.544, 7.888, 19.757], [1.929, 2.345, 19.782], [5.463, 6.117, 23.364], [6.819, 4.165, 19.37], [3.714, -0.291, 22.932], [7.991, 1.227, 17.633], [7.184, 8.434, 18.611], [1.621, 5.855, 17.102], [1.963, 7.548, 21.829], [8.964, 2.301, 21.849], [8.962, 3.675, 23.318], [1.964, 0.861, 23.368], [9.161, 6.034, 18.454], [5.464, 7.547, 21.829], [10.234, -0.131, 19.712], [2.171, 0.45, 17.194], [4.714, 8.129, 15.369], [3.667, 5.026, 14.619], [3.718, 2.984, 19.0], [4.648, 6.661, 18.539], [7.212, 4.967, 22.943], [3.713, 4.968, 22.943], [0.552, 5.771, 19.002], [8.962, 6.116, 23.364], [5.462, 8.922, 23.296], [5.961, 9.722, 15.316], [1.961, 3.675, 23.318], [5.464, 2.299, 21.85], [6.445, -0.226, 17.891], [5.636, 7.658, 17.154], [8.895, 7.62, 19.708], [0.213, 4.967, 22.942], [7.154, 3.278, 17.598], [3.711, 3.707, 21.364], [0.214, -0.289, 22.932], [9.241, 1.442, 16.18], [6.912, 8.792, 12.78], [0.229, 7.268, 15.937], [0.212, 3.709, 21.362], [5.463, 3.676, 23.317], [7.214, 3.709, 21.363], [2.788, 7.031, 18.268], [0.214, 1.186, 21.553], [8.966, 8.92, 23.297], [1.962, 6.117, 23.362], [0.243, 9.035, 13.397], [3.713, 6.431, 21.547], [0.212, 6.43, 21.545], [8.964, 7.546, 21.829], [8.911, 4.286, 19.425], [6.281, 1.65, 16.164], [1.965, 2.3, 21.849], [8.964, 0.859, 23.371], [7.213, 6.43, 21.546], [7.215, 1.185, 21.554], [9.455, 1.776, 19.308], [7.148, 4.123, 15.126], [0.437, 3.588, 18.969], [5.466, 0.86, 23.371], [1.964, 8.922, 23.297], [1.079, 2.165, 17.221], [8.763, 9.959, 18.504], [3.708, 8.956, 21.344], [1.623, 8.404, 14.763], [7.029, 5.624, 14.218], [8.772, 9.11, 15.177], [0.276, 3.174, 15.743], [4.986, 7.498, 11.691], [10.009, 0.264, 14.598], [1.933, 8.526, 11.535], [3.421, 4.653, 10.743], [4.844, 4.732, 18.972], [5.278, 5.285, 11.002], [3.349, 7.835, 12.251], [1.902, 4.461, 15.497], [2.978, 6.806, 15.673], [7.052, 6.035, 18.69], [5.205, 0.269, 16.675], [10.193, 4.574, 17.085], [4.742, 3.946, 16.077], [1.302, 10.084, 18.711], [1.135, 10.118, 15.67], [7.317, 9.592, 14.224]]}, "run_times": ["melt and quench of 2 cells with the learned potential PET-MAD, 64 runs (164 atoms): 2,060 to 5,225 s each on 4 vCPUs (AMD EPYC, Intel Xeon).", "r²SCAN relaxation, 128 runs (164 atoms): 98 to 963 s each on 16 vCPUs (AMD EPYC, Intel Xeon).", "HSE06 single point, 4 runs (164 atoms): 377 to 1,376 s each on 16 vCPUs (AMD EPYC, Intel Xeon)."]}